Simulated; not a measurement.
{"formula": "CrNbO4", "space_group": "I4_1md", "property": "magnetic ground state among collinear orders", "method": {"name": "r²SCAN+U (U = 1 eV on Cr)", "program": "dft", "known_error": "On oxides and halides with a U in our tests, it told rightly whether a magnet has a net moment or is an antiferromagnet in 158 of 184, missed measured ordered moments by 0.3 μB on average, and gave an order to 10 of 11 that really have none. Its competing phases and elements may have used any of our builds. Put on one zero, their energies agreed within 0.13 meV per atom in nine of ten, but about one magnetic run in fifty ended in another state."}, "notes": ["The moments are spins alone, and a site's is that within a sphere whose radius is about 0.4 of its atom's shortest bond.", "In our tests on oxides, the gap in r²SCAN with a U missed measured ones by 0.5 eV on average, and was about as often too wide as too narrow."], "caution": "Some of these results are doubtful; see the notes after them.", "structure": {"cell": {"a": 6.589, "c": 6.025}, "sites": [["Cr", "4a", 0, 0, 0], ["Nb", "4a", 0, 0, 0.4891], ["O", "8b", 0, 0.1953, 0.753], ["O", "8b", 0, 0.1987, 0.2573]], "relaxed_in": "r²SCAN+U (U = 1 eV on Cr)", "starting_structure": "a calculated one from the Materials Project"}, "values": {"magnetic_order": "antiferromagnetic", "kind_of_order_is_decided_in_this_method": true, "net_moment_μB_per_formula_unit": 0.0, "site_moments_μB": {"Cr": [2.41, -2.41]}, "list_of_orders": [{"order": "the ground state's order (spins opposed in 1/4 of the Cr–Cr pairs at 3.62 Å, half at 5.55 Å and 3/4 at 5.59 Å)", "energy_meV_per_magnetic_atom": -0.5}, {"order": "parallel spins", "energy_meV_per_magnetic_atom": 0}, {"order": "spins opposed in 1/4 of the Cr–Cr pairs at 3.62 Å, half at 5.55 Å and 1/4 at 5.59 Å", "energy_meV_per_magnetic_atom": 1.0}, {"order": "spins opposed in half of the Cr–Cr pairs at 3.62 Å, half at 5.55 Å and half at 5.59 Å", "energy_meV_per_magnetic_atom": 2.9}, {"order": "spins opposed in all of the Cr–Cr pairs at 3.62 Å, none at 5.55 Å and all at 5.59 Å", "energy_meV_per_magnetic_atom": 11.0}]}, "ground_state": {"method": "r²SCAN+U", "program": "dft", "energy_above_hull_meV_per_atom": 8}, "notes_on_the_results": {"notes": ["By their coarse meshes of k-points, the list's energies can be several meV off.", "The crystal lies 8 meV per atom above another structure of this formula, one from Alexandria in space group C2/m.", "Spins are opposed in 1/4 of the Cr–Cr pairs at 3.62 Å. The spins form (101) layers 1.1 to 3.3 Å apart, two up and two down.", "This is the lowest state found from eight collinear starts. The list's distances and energies, per Cr, are from rougher runs with fewer k-points, on the structure relaxed from parallel spins. With the full k-points, and relaxed only where that promised a gain, this state lies 0.5 meV per Cr below parallel spins. Relaxing this order promised next to no gain, so its structure is the one to which the parallel start relaxed. The list leaves out further states, from +4.0 up."]}}